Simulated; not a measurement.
{"formula": "Li3P7", "space_group": "P2_12_12_1", "property": "point defect", "of": {"defect": "O on P's site", "site": ["P", "4a", 0.0334, 0.9298, 0.2343]}, "method": {"name": "r²SCAN supercell at one k-point, searched from several starting structures in PBEsol, corrected for its size, and set against HSE06's band edges", "program": "VASP 6.6.1, with our DFT code for the band edges and the permittivity, and pydefect 0.10.1 for the correction"}, "notes": ["O₂ is taken as no richer than at 1000 K and 1 bar, and all else is at 0 K.", "The remaining notes are on the crystal's structure and ground state.", "The gap in r²SCAN is typically 20 to 30% too narrow, by our tests."], "caution": "Some of these results are doubtful; see the notes after them.", "values": {"host_band_gap_eV": 2.54, "stable_charges": [1, 0, -1], "transition_levels": [{"charges": "+1/0", "above_valence_band_eV": 0.97, "below_conduction_band_eV": 1.57}, {"charges": "0/-1", "above_valence_band_eV": 1.0, "below_conduction_band_eV": 1.54}], "formation_energy_with_fermi_level_at_valence_band_top_eV": {"+1": 1.47, "0": 2.44, "-1": 3.44}, "formation_energy_with_fermi_level_in_mid_gap_eV": 2.17, "growth_for_these_energies": {"favours_the_defect": "most", "chemical_potentials_from_elements_at_0_K_eV": {"O": -4.21, "P": -0.08}, "in_equilibrium_with": ["solid LiP₂ (structure by analogy)", "solid Li₃P₁₁ from OQMD", "solid Li₃PO₄ from the Materials Project"]}, "unpaired_electrons": {"+1": 0, "0": 1, "-1": 0}, "capture_of_a_carrier": {"charge_before": 0, "captures": "electron", "zero_phonon_line_eV": 1.54, "relaxation_energy_eV": 0.55, "mean_phonon_energy_meV": 30, "huang_rhys_factor": 18.5, "classical_barrier_to_nonradiative_capture_eV": 0.45, "emission_peak_if_radiative_eV": 0.99, "emission_width_at_300_K_eV": 0.42}}, "structure": {"cell": {"a": 7.625, "b": 9.831, "c": 10.536}, "sites": [["Li", "4a", 0.0703, 0.0255, 0.0147], ["Li", "4a", 0.0977, 0.801, 0.8093], ["Li", "4a", 0.1508, 0.6929, 0.3161], ["P", "4a", 0.0334, 0.9298, 0.2343], ["P", "4a", 0.0339, 0.9436, 0.566], ["P", "4a", 0.0945, 0.6334, 0.0048], ["P", "4a", 0.1265, 0.2816, 0.0046], ["P", "4a", 0.1366, 0.0483, 0.3882], ["P", "4a", 0.1841, 0.4287, 0.6178], ["P", "4a", 0.218, 0.3747, 0.1805]], "relaxed_in": "r²SCAN", "starting_structure": "a calculated one from the Materials Project"}, "ground_state": {"method": "r²SCAN", "program": "our DFT code", "energy_above_hull_meV_per_atom": 3, "magnetic_order": "none"}, "notes_on_the_results": {"notes": ["Charges from +1 to −1 were calculated, in a supercell of 80 atoms whose images lie 12.4 Å apart. There, at one mean-value k-point, away from Γ, VASP relaxed 15 defect structures with PBEsol, and then, with r²SCAN, the best at each charge that the defect held. A relaxation stops, often at its first step in the second functional, once it is predicted to gain under 4 meV more in the first or 8 meV in the second, and that gain is counted. One that runs out of steps may have up to 50 meV left. The size correction (after Kumagai and Oba) uses a static permittivity of 9.1 to 10.4 by axis. Of three sites it is on the one that is lowest at a charge of +1, by 0.22 and 2.42 eV in PBEsol. Its other charges were started only there, and on another site its levels may differ. Of the seven sites that P has, only three were calculated.", "Aligned by the mean electrostatic potential, HSE06's valence-band top lies 0.27 eV below r²SCAN's, and its conduction-band bottom 0.18 eV above r²SCAN's, whose gap is 2.08 eV with the supercell's settings. Unless it is said below, a deep level stays put while those edges move, so its depth changes by that edge's shift.", "At a charge of +1, it has 2 P at 1.70 to 1.78 Å and 1 Li at 2.06 Å, where P had 2 P at 2.15 to 2.18 Å and 1 Li at 2.51 Å, and lies 0.4 Å off the site, and 2 Li atoms have moved 0.8 Å off their sites. At a charge of 0, with one unpaired electron and 53% of the atoms' spin on one P, it has 1 P at 1.60 Å and 2 Li at 1.88 to 1.92 Å, where P had 2 P at 2.15 to 2.18 Å and 1 Li at 2.51 Å (of which 1 P is now 2.85 Å away), and lies 0.7 Å off the site, and one Li atom has moved 1.1 Å towards the defect's site. At a charge of −1, it has 1 P at 1.59 Å and 2 Li at 1.84 to 1.90 Å, where P had 2 P at 2.15 to 2.18 Å and 1 Li at 2.51 Å (of which 1 P is now 3.14 Å away), and lies 1.2 Å off the site, and one Li atom has moved 1.4 Å towards the defect's site.", "These energies put the crystal 3 meV per atom above its competing phases of other formulas, which is within the functional's error, so it is taken as level with them, which narrows the chemical potentials' range or fixes them.", "At a charge of 0 the defect can capture an electron from the conduction-band bottom, which frees 1.54 eV. The atoms then move, by 6.2 amu^½ Å in mass-weighted distance, and give 0.55 eV to phonons, so the emission peaks at 0.99 eV. Of that relaxation, 0.10 eV is the correction for the cell's size, mostly for the ions' polarisation beyond it. The motion and its forces are only those within the cell. By the forces that set off that motion, the phonons' mean energy is 30 meV, and so the Huang–Rhys factor is 18. That makes the band 0.30 eV wide at half its height in the cold, and 0.42 eV at 300 K. The two states' parabolas cross 0.45 eV up, which is the classical barrier to capture without light. Any error in HSE06's gap passes into these energies. Stiff modes rule the phonons' mean energy, so the Huang–Rhys factor is a lower bound. In our tests in GaN, this method's emission peaks were 0.15 to 0.9 eV too low.", "At a charge of −1 at least one starting structure didn't settle, or rearranged the whole cell, and is left out.", "The charge 0 is stable by only 0.01 eV, which is within this method's error, so it may not be stable at all. Only the nearest neighbours are listed, so longer bonds may be left out. HSE06 often makes so wide a gap too narrow, by a few tenths of an eV or, in the widest, by over 2 eV, so levels may lie further from one edge or both than is given, and one just inside the true gap may be missed. The edges' error also passes into the formation energies of charged states, and of those with a shallow or localised carrier."], "on_the_method": {"known_error": "Twenty donors' levels were 0.15 eV from measured ones on average, but the seven deeper than 0.1 eV were 0.4 off and the worst 1.4; formation energies were 0.5 eV off for Schottky and Frenkel pairs, nearly all in halides, and a like calculation of neutral oxygen vacancies was 0.8 eV off."}}, "run_times": {"this_property": ["Our DFT code, r²SCAN single point (40 atoms, 3×3×3 k-mesh): 8 s on 16 vCPUs (AMD EPYC).", "Our DFT code, HSE06 single point with band energies (40 atoms, 3×3×3 k-mesh, bands at 3 k-points): 4.7 min on 32 vCPUs (AMD EPYC).", "Our DFT code, r²SCAN single point with band energies (40 atoms, 36 k-points, bands at 4 k-points): 13 s on 16 vCPUs (AMD EPYC).", "Our DFT code, r²SCAN DFPT Γ-point phonons, permittivity and Born charges with their ground state (40 atoms, 24 k-points, further k-points of its own for the field's response): 3.8 min on 16 vCPUs (AMD EPYC).", "pydefect, finite-size charge corrections, 15 runs: 2 s each on 4 vCPUs (AMD EPYC), summing to 30 s.", "Its runs, timed or not, include those on the perfect crystal, and any on an element, but not those behind its hull of competing phases."]}}